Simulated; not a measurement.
{"formula": "SrLaMg2Rh", "space_group": "P4/mmm", "property": "electric field gradients and quadrupole couplings", "method": {"name": "r²SCAN", "program": "dft", "known_error": "In our tests on 74 crystals, 83 quadrupole couplings of various elements lay typically 10% from the measured ones, and within 25% four times in five, though small ones can be far off."}, "notes": ["The gradients are for atoms at rest. Vzz is the tensor's principal value of largest size. A coupling is the size of eQVzz/h, for the isotope's tabulated quadrupole moment Q (Stone, IAEA, INDC(NDS)-0833, 2021)."], "caution": "Some of these results are doubtful; see the notes after them.", "structure": {"cell": {"a": 5.351, "c": 5.233}, "sites": [["Sr", "1a", 0, 0, 0], ["La", "1c", 0.5, 0.5, 0], ["Mg", "2e", 0, 0.5, 0.5], ["Rh", "1d", 0.5, 0.5, 0.5]], "relaxed_in": "r²SCAN", "starting_structure": "a calculated one from the Alexandria database"}, "values": {"sites": {"Sr": {"Vzz_1e21_V_per_m2": 0.07, "asymmetry": 0.0, "isotope": "87Sr", "quadrupole_coupling_size_MHz": 0.5, "highest_NQR_line_MHz": 0.083}, "La": {"Vzz_1e21_V_per_m2": -3.42, "asymmetry": 0.0, "Vzz_axis": "along c (towards a neighbouring Rh)", "isotope": "139La", "quadrupole_coupling_size_MHz": 17.1, "highest_NQR_line_MHz": 3.65}, "Mg": {"Vzz_1e21_V_per_m2": -3.21, "asymmetry": 0.26, "isotope": "25Mg", "quadrupole_coupling_size_MHz": 15.4, "highest_NQR_line_MHz": 4.57}, "Rh": {"Vzz_1e21_V_per_m2": 19.7, "asymmetry": 0.0}}}, "ground_state": {"method": "r²SCAN", "program": "dft", "energy_above_hull_meV_per_atom": 74, "magnetic_order": "none"}, "notes_on_the_results": {"notes": ["At La, a coarser mesh of k-points changes the gradient by 8%.", "At Sr, Mg and Rh, a coarser mesh of k-points may change the gradient by up to a quarter, or by 0.04 × 10²¹ V/m² where it is small."]}, "run_times": {"this_property": ["r²SCAN single point with electric field gradients, 2 runs (5 atoms): 21 s (1,200 k-points) and 35 s (2,560 k-points) on 4 vCPUs (Intel Xeon)."]}}